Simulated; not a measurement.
{"formula": "Ca2(Se2O5)(SeO3)", "space_group": "P-1", "property": "relaxed structure and formation energy", "method": {"name": "r²SCAN", "program": "dft", "known_error": "On oxides and halides in our tests, it missed measured formation enthalpies by 0.07 eV per atom and volumes by 1% on average. Its competing phases and elements may have used any of our builds. Put on one zero, their energies agreed within 0.13 meV per atom in nine of ten, but about one magnetic run in fifty ended in another state."}, "notes": ["A learned potential took the relaxation's first steps, and DFT finished it. No distortion of lower symmetry was looked for, except any that an order of spins or orbitals brings, so the crystal may be unstable against one.", "The hull is built from a list of measured and predicted phases of these elements, in the same method. Most of those were relaxed by a learned potential and then loosely by DFT, which in a few left the potential's cell as it was.", "A label such as Ca1 counts that element's sites, in the structure's order.", "The formation energy is relative to fcc Ca, trigonal Se and O₂ molecules.", "Our list of phases has no other structure of this formula, so none was compared.", "The gap in r²SCAN is typically 20 to 30% too narrow, by our tests."], "structure": {"cell": {"a": 5.521, "b": 8.255, "c": 8.725, "alpha": 92.8, "beta": 95.91, "gamma": 97.33}, "sites": [["Ca", "2i", 0.2079, 0.3392, 0.0381], ["Ca", "2i", 0.258, 0.5442, 0.6525], ["Se", "2i", 0.225, 0.1774, 0.4207], ["Se", "2i", 0.2734, 0.9435, 0.8177], ["Se", "2i", 0.3242, 0.6899, 0.2396], ["O", "2i", 0.0054, 0.0222, 0.3112], ["O", "2i", 0.0484, 0.3147, 0.4782], ["O", "2i", 0.0484, 0.5733, 0.1788], ["O", "2i", 0.1819, 0.7547, 0.8702], ["O", "2i", 0.2486, 0.0731, 0.9628], ["O", "2i", 0.3674, 0.2668, 0.2798], ["O", "2i", 0.4114, 0.6267, 0.4159], ["O", "2i", 0.4903, 0.4178, 0.86]], "relaxed_in": "r²SCAN", "before_relaxation": {"source": "a calculated one from the Materials Project", "space_group": "P-1", "cell": {"a": 5.524, "b": 8.24, "c": 8.728, "alpha": 92.61, "beta": 96, "gamma": 97.21}, "sites": [["Ca", "2i", 0.2082, 0.3394, 0.0387], ["Ca", "2i", 0.2579, 0.5442, 0.6526], ["Se", "2i", 0.2257, 0.1762, 0.4223], ["Se", "2i", 0.2737, 0.9437, 0.8169], ["Se", "2i", 0.3234, 0.6916, 0.2389], ["O", "2i", 0.0049, 0.0216, 0.3122], ["O", "2i", 0.0485, 0.3144, 0.4794], ["O", "2i", 0.0477, 0.5736, 0.1791], ["O", "2i", 0.1825, 0.7536, 0.8694], ["O", "2i", 0.2481, 0.0726, 0.963], ["O", "2i", 0.3679, 0.266, 0.2806], ["O", "2i", 0.4127, 0.6289, 0.4162], ["O", "2i", 0.491, 0.4172, 0.8604]]}}, "values": {"formation_energy_eV_per_atom": -1.759, "energy_above_hull_meV_per_atom": 0, "cohesive_energy_eV_per_atom": 4.41, "band_gap_eV": 3.94, "gap_is_direct": false, "least_direct_gap_eV": 3.97, "density_g_per_cm3": 3.78, "volume_Å3_per_atom": 15.06, "magnetic_order": "none", "dimensions_of_bonding": 3, "is_polar": false, "nearest_neighbours_Å": {"Se–O": 1.65, "Ca–O": 2.31}, "neighbours": {"Ca1": "7 O at 2.31 to 2.54 Å", "Ca2": "8 O at 2.40 to 2.61 Å", "Se1, Se2 and Se3": "3 O at 1.65 to 1.87 Å", "O1": "2 Se at 1.81 and 1.87 Å (127° apart)", "O2, O4, O6 and O7": "1 Se at 1.68 to 1.69 Å and 2 Ca at 2.34 to 2.61 Å", "O3 and O8": "1 Se at 1.71 Å and 3 Ca at 2.37 to 2.54 Å", "O5": "1 Se at 1.65 Å and 1 Ca at 2.31 Å"}, "shortest_distances_of_other_pairs_Å": {"Ca–Ca": 3.67}, "lowest_mixture_of_other_formulas": [{"formula": "CaSe2O5", "space_group": "Pbca", "share_of_atoms": 0.615, "formation_energy_eV_per_atom": -1.571, "structure_is_from": "the Materials Project"}, {"formula": "CaSeO3", "space_group": "P2_1/c", "share_of_atoms": 0.385, "formation_energy_eV_per_atom": -2.038, "structure_is_from": "the Materials Project"}], "energy_above_that_mixture_meV_per_atom": -9}, "notes_on_the_results": {"notes": ["Through its 7 O, Ca1 shares edges with 5 Ca and 1 Se, and corners with 5 Se. Through its 8 O, Ca2 shares edges with 5 Ca and 1 Se, and corners with 6 Se. Through its 3 O, Se1 shares corners with 4 Ca and 1 Se (Se–O–Se 127°). Through its 3 O, Se2 shares corners with 3 Ca and 1 Se (Se–O–Se 127°). Through its 3 O, Se3 shares edges with 2 Ca, and corners with 4 Ca.", "The relaxed crystal is itself among the listed phases, one from the Materials Project, and the Materials Project or the COD lists a sample in its space group.", "No moments survive from a start with parallel spins.", "The band gap is indirect, from a point near k = (0.31, 0.12, 0.41) to a point near k = (−0.08, 0.29, 0.11). The least direct gap lies at Γ. Here k is in the reciprocal axes of the conventional cell."]}, "run_times": {"relaxation_and_ground_state": ["The learned potential PET-MAD, first guess at the structure, which DFT may not use (26 atoms): 16 s on 4 vCPUs (AMD EPYC).", "r²SCAN single point, 2 runs (26 atoms): 9 s (24 k-points, spin-polarised) and 21 s (112 k-points) on 16 vCPUs (AMD EPYC).", "r²SCAN relaxation (26 atoms, 24 k-points, 8 steps): 11 s on 16 vCPUs (AMD EPYC).", "r²SCAN single point with band energies, 3 runs (26 atoms, 24 k-points): from 8 s (bands at 15 k-points) to 20 s (bands at 107 k-points) on 16 vCPUs, summing to 42 s.", "Together these used 23 vCPU-minutes."]}}